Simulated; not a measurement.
{"formula": "Ta4AlSiC2", "space_group": "P-6m2", "property": "Bader charges", "method": {"name": "r²SCAN, with Bader's analysis of the density", "program": "our DFT code", "known_error": "In our tests on over 100 crystals, our DFT code's and VASP's mean charges of an element differed by 0.01 e in the median, and by about 0.3 e at most, in perchlorates, where our DFT code's match a calculation with all the electrons."}, "notes": ["Sites are numbered by element in the order of the structure's list, and are given only where an element's atoms differ by 0.05 e or more.", "A Bader charge is not an oxidation state: in a salt it's usually smaller, and in an alloy it also counts how the atoms share the space.", "Our own script averages the atoms' charges, and gives any maximum of the density on a bond between two like atoms of a non-metal or metalloid to those atoms.", "Electrons between the atoms, as in an electride, count as an atom's unless the density has a maximum there.", "The values leave out spin–orbit coupling."], "structure": {"cell": {"a": 3.137, "c": 13.121}, "sites": [["Ta", "2g", 0, 0, 0.3539], ["Ta", "2h", "1/3", "2/3", 0.1668], ["Al", "1a", 0, 0, 0], ["Si", "1d", "1/3", "2/3", 0.5], ["C", "2i", "2/3", "1/3", 0.2595]], "relaxed_in": "r²SCAN", "starting_structure": "a calculated one from the Open Quantum Materials Database"}, "values": {"mean_charges_e": {"Ta": 1.25, "Al": -0.12, "Si": -0.93, "C": -1.97}, "charges_of_unlike_sites_e": {"Ta1": 1.44, "Ta2": 1.06}, "mean_basin_volumes_Å3": {"Ta": 13.9, "Al": 16.7, "Si": 17.4, "C": 11.0}}, "ground_state": {"method": "r²SCAN", "program": "our DFT code", "energy_above_hull_meV_per_atom": 65, "magnetic_order": "none"}, "run_times": {"this_property": ["Our DFT code, r²SCAN single point with Bader charges (8 atoms, 1,024 k-points): 38 s on 4 vCPUs (AMD EPYC)."]}}